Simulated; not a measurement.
{"formula": "LaGaZrO5", "space_group": "C2/c", "property": "Bader charges", "method": {"name": "r²SCAN, with Bader's analysis of the density", "program": "our DFT code", "known_error": "In our tests on over 100 crystals, our DFT code's and VASP's mean charges of an element differed by 0.01 e in the median, and by about 0.3 e at most, in perchlorates, where our DFT code's match a calculation with all the electrons."}, "notes": ["A Bader charge is not an oxidation state: in a salt it's usually smaller, and in an alloy it also counts how the atoms share the space.", "Our own script averages the atoms' charges, and gives any maximum of the density on a bond between two like atoms of a non-metal or metalloid to those atoms.", "The remaining notes are on the crystal's structure and ground state.", "The gap in r²SCAN is typically 20 to 30% too narrow, by our tests."], "values": {"mean_charges_e": {"La": 2.22, "Ga": 1.91, "Zr": 2.69, "O": -1.36}, "mean_basin_volumes_Å3": {"La": 19.1, "Ga": 8.9, "Zr": 10.0, "O": 14.8}}, "structure": {"cell": {"a": 6.886, "b": 9.394, "c": 7.479, "beta": 112.22}, "sites": [["La", "4e", 0, 0.3339, 0.25], ["Ga", "4e", 0, 0.6803, 0.25], ["Zr", "4a", 0, 0, 0], ["O", "4e", 0, 0.0851, 0.25], ["O", "8f", 0.111, 0.2068, 0.6109], ["O", "8f", 0.1817, 0.4455, 0.9234]], "relaxed_in": "r²SCAN", "starting_structure": "a calculated one from the Alexandria database"}, "ground_state": {"method": "r²SCAN", "program": "our DFT code", "energy_above_hull_meV_per_atom": 33, "magnetic_order": "none"}, "run_times": {"this_property": ["Our DFT code, r²SCAN single point with Bader charges (16 atoms, 180 k-points): 10 s on 16 vCPUs (AMD EPYC)."]}}